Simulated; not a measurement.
{"formula": "ZrTe2", "space_group": "P6_3mc", "property": "one free layer's structure and bands, and the energy to peel it off the crystal", "method": {"name": "r²SCAN+rVV10", "program": "dft", "known_error": "In our tests its exfoliation energies lay within the wide scatter of measurements for three crystals and 35% under the one measurement for a fourth, and of gapless layers only graphene has been compared, whose work function it put 0.3 eV too low."}, "notes": ["The layer's values leave out spin–orbit coupling.", "The shortest contact between the crystal's layers is Te–Te.", "The layer was relaxed with about 14 Å of vacuum between its images, keeping its symmetry, and wasn't tested for distortions or unstable vibrations. Its cell is converged to about 0.3% by its stress, with any steps made between relaxations in fixed cells.", "The space group and the ground state are the bulk crystal's, as are the sizes of the errors in the later notes, though their warnings about the method hold for the layer too."], "caution": "Some of these results are doubtful; see the notes after them.", "structure": {"free_layer": {"layer_group_in_its_standard_setting": "p-3m1", "cell": {"a": 3.998, "b": 3.998, "gamma": 120.0}, "columns": ["element", "x", "y", "height_Å"], "atoms": [["Zr", 0.0, 0.0, 0.0], ["Te", 0.6667, 0.3333, -1.766], ["Te", 0.3333, 0.6667, 1.766]], "relaxed_in": "r²SCAN+rVV10"}, "bulk_crystal": {"cell": {"a": 3.99, "c": 13.759}, "sites": [["Zr", "2b", "1/3", "2/3", 0], ["Te", "2a", 0, 0, 0.1291], ["Te", "2b", "1/3", "2/3", 0.3717]], "relaxed_in": "r²SCAN+rVV10", "starting_structure": "a calculated one from the Open Quantum Materials Database"}}, "values": {"exfoliation_energy_meV_per_Å2": 19.1, "exfoliation_energy_meV_per_atom": 88, "layer_band_gap_eV": 0.0, "layer_band_overlap_eV": 0.18, "layer_work_function_eV": 4.97, "layer_magnetic_order": "none", "layer_thickness_between_outermost_nuclei_Å": 3.53, "layer_strain_when_freed_percent": 0.2, "layer_spacing_in_the_crystal_Å": 6.88, "shortest_contact_between_layers_Å": 4.06}, "ground_state": {"method": "r²SCAN+rVV10", "program": "dft", "energy_above_hull_meV_per_atom": 9, "magnetic_order": "none"}, "notes_on_the_results": {"notes": ["The layer's bands overlap only slightly, and the method makes gaps too narrow, so the real layer may have one.", "The remaining notes are on the crystal's structure and ground state.", "The crystal lies 9 meV per atom above another structure of this formula, one from the Materials Project in space group P-3m1.", "Spin–orbit coupling takes the ground state's density of states at the Fermi level from 0.22 to 0.29 per eV per atom."]}, "run_times": {"this_property": ["r²SCAN+rVV10 single point, 4 runs: from 14 s (3 atoms, 196 k-points, cell with vacuum) to 19 s (6 atoms, 980 k-points) on 4 vCPUs (AMD EPYC), summing to 67 s.", "r²SCAN+rVV10 relaxation in a fixed cell, 3 runs (3 atoms, 196 k-points, cell with vacuum, 4 steps): 11 to 13 s each on 4 vCPUs (AMD EPYC), summing to 37 s.", "r²SCAN+rVV10 single point (6 atoms, 980 k-points): 31 s on 16 vCPUs (AMD EPYC).", "r²SCAN+rVV10 single point (3 atoms, 196 k-points, cell with vacuum): 9 s on 4 vCPUs (AMD EPYC).", "r²SCAN+rVV10 single point with band energies, 2 runs (3 atoms, 196 k-points, cell with vacuum): 9 s (bands at 18 k-points) and 14 s (bands at 115 k-points) on 4 vCPUs (AMD EPYC).", "r²SCAN+rVV10 single point with band energies (3 atoms, 196 k-points, bands at 338 k-points, cell with vacuum): 9 s on 16 vCPUs (AMD EPYC).", "Together these used 20 vCPU-minutes."]}}